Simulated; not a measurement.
{"formula": "LiSi2N3", "space_group": "Cmc2_1", "property": "point defect", "of": {"defect": "interstitial Si"}, "method": {"name": "r²SCAN supercell at one k-point, searched from several starting structures in PBEsol, corrected for its size, and set against HSE06's band edges", "program": "VASP 6.6.1, with our DFT code for the band edges and the permittivity, and pydefect 0.10.1 for the correction"}, "notes": ["Charges from +4 to −4 were calculated, in a supercell of 96 atoms whose images lie 10.6 Å apart. There, at one mean-value k-point, away from Γ, VASP relaxed 30 defect structures with PBEsol, and then, with r²SCAN, the best at each charge that the defect held. A relaxation stops, often at its first step in the second functional, once it is predicted to gain under 4 meV more in the first or 8 meV in the second, and that gain is counted. One that runs out of steps may have up to 50 meV left. The size correction (after Kumagai and Oba) uses a static permittivity of 7.7 to 9.5 by axis.", "The remaining notes are on the crystal's structure and ground state.", "The gap in r²SCAN is typically 20 to 30% too narrow, by our tests."], "caution": "Some of these results are doubtful; see the notes after them.", "structure": {"cell": {"a": 9.206, "b": 5.286, "c": 4.778}, "sites": [["Li", "4a", 0, 0.159, 0], ["Si", "8b", 0.1658, 0.3366, 0.4875], ["N", "4a", 0, 0.2255, 0.5666], ["N", "8b", 0.1981, 0.3606, 0.126]], "relaxed_in": "r²SCAN", "starting_structure": "a calculated one from the Materials Project"}, "values": {"host_band_gap_eV": 6.51, "stable_charges": null, "transition_levels": [{"charges": "+4/+3", "above_valence_band_eV": 1.36, "below_conduction_band_eV": 5.15}, {"charges": "+3/+2", "above_valence_band_eV": 2.35, "below_conduction_band_eV": 4.15}, {"charges": "+2/+1", "above_valence_band_eV": 3.06, "below_conduction_band_eV": 3.45}, {"charges": "+1/0", "above_valence_band_eV": null, "below_conduction_band_eV": null}, {"charges": "0/-1", "above_valence_band_eV": null, "below_conduction_band_eV": null}, {"charges": "-1/-2", "above_valence_band_eV": 4.23, "below_conduction_band_eV": 2.28}, {"charges": "-2/-3", "above_valence_band_eV": 5.62, "below_conduction_band_eV": 0.88}], "formation_energy_with_fermi_level_at_valence_band_top_eV": {"+4": -2.48, "+3": -1.12, "+2": 1.23, "+1": 4.29, "0": null, "-1": 12.02, "-2": 16.25, "-3": 21.87}, "formation_energy_with_fermi_level_in_mid_gap_eV": 7.54, "growth_for_these_energies": {"favours_the_defect": "most", "chemical_potentials_from_elements_at_0_K_eV": {"Si": 0.0}, "in_equilibrium_with": ["elemental Si"]}, "opposite_growth": {"chemical_potentials_from_elements_at_0_K_eV": {"Si": -2.05}, "in_equilibrium_with": ["N₂ gas at 1000 K and 1 bar", "solid Li₂SiN₂ from our own calculations"], "adds_to_formation_energy_eV": 2.05}, "unpaired_electrons": {"+4": 0, "+3": 1, "+2": 0, "+1": 1, "0": 0, "-1": 1, "-2": 0, "-3": 1}, "capture_of_a_carrier": {"charge_before": 2, "captures": "electron", "zero_phonon_line_eV": 3.45, "relaxation_energy_eV": 1.76, "mean_phonon_energy_meV": 53, "huang_rhys_factor": 33.4, "classical_barrier_to_nonradiative_capture_eV": 0.41, "emission_peak_if_radiative_eV": 1.69, "emission_width_at_300_K_eV": 0.82}}, "ground_state": {"method": "r²SCAN", "program": "our DFT code", "energy_above_hull_meV_per_atom": 0, "magnetic_order": "none"}, "notes_on_the_results": {"notes": ["Aligned by the mean electrostatic potential, HSE06's valence-band top lies 0.67 eV below r²SCAN's, and its conduction-band bottom 0.09 eV above r²SCAN's, whose gap is 5.75 eV with the supercell's settings. Unless it is said below, a deep level stays put while those edges move, so its depth changes by that edge's shift.", "At a charge of +2, it has 2 N at 1.78 to 1.98 Å, and one Li atom has moved 1.9 Å away from it. At a charge of +1, with one unpaired electron and 53% of the atoms' spin on one Si, it has 2 N at 1.79 to 2.07 Å, and one Li atom has moved 1.7 Å away from it. At a charge of +3, with one unpaired electron and 70% of the atoms' spin on one Si and one N, it has 3 N at 1.78 to 1.93 Å, and one Li atom has moved 2.3 Å away from it. At a charge of +4, it has 5 N at 1.86 to 1.94 Å, and one Li atom has moved 2.0 Å away from it. At a charge of −1, with one unpaired electron and 60% of the atoms' spin on one Si and one N, it has 1 N at 1.67 Å, and one N atom has moved 2.1 Å off its site.", "At a charge of +2 the defect can capture an electron from the conduction-band bottom, which frees 3.45 eV. The atoms then move, by 3.5 amu^½ Å in mass-weighted distance, and give 1.76 eV to phonons, so the emission peaks at 1.69 eV. Of that relaxation, 0.24 eV is the correction for the cell's size, mostly for the ions' polarisation beyond it. The motion and its forces are only those within the cell. By the forces that set off that motion, the phonons' mean energy is 53 meV, and so the Huang–Rhys factor is 33. That makes the band 0.72 eV wide at half its height in the cold, and 0.82 eV at 300 K. The two states' parabolas cross 0.41 eV up, which is the classical barrier to capture without light. Any error in HSE06's gap passes into these energies. Stiff modes rule the phonons' mean energy, so the Huang–Rhys factor is a lower bound. The electron is taken from its band's edge, though by this method it first traps itself in this crystal, by 0.60 eV, which would lower the zero-phonon line by as much. In our tests in GaN, this method's emission peaks were 0.15 to 0.9 eV too low.", "The closed shell at a charge of 0 came out unstable beside a stable open one, from whose structure it wasn't started. So a lower form or spin of it may have been missed, and its energy and levels aren't settled.", "These numbers aren't settled, and are only for information. The charges that came out stable are +4, +3, +2, +1, −1, −2 and −3. With the Fermi level at the valence-band top, the formation energy came out at 8.87 eV at a charge of 0. Counted from the valence-band top, the runs put the level (+1/−1) at 3.86 eV.", "With the Fermi level at the valence-band top, the formation energy is 29.48 eV at a charge of −4. By these runs that charge is never stable, and in a larger cell the defect may not keep it.", "N₂ is taken as no richer than at 1000 K and 1 bar, and all else is at 0 K. With the Fermi level less than 0.62 eV above the valence-band top its energy is below zero, so it would form until it had pushed the Fermi level back.", "The size correction reaches 4.3 eV, so the energy at a charge of +4 and +3 is less sure. Its structure at a charge of 0, −2 and −3 isn't described here, and may differ by bonds that are broken or made. Each charge's spin was chosen at a k-point that splits degenerate levels, and in PBEsol unless another came close there, so a higher one may be the true one. Only its likeliest places were calculated, so a lower one may have been missed. At a charge of +3 and +4 it has pushed one Li so far that it may have taken that atom's site, and left that atom as the interstitial. The two may then cost less apart. Only the nearest neighbours are listed, so longer bonds may be left out. HSE06 often makes so wide a gap too narrow, by a few tenths of an eV or, in the widest, by over 2 eV, so levels may lie further from one edge or both than is given, and one just inside the true gap may be missed. The edges' error also passes into the formation energies of charged states, and of those with a shallow or localised carrier."], "on_the_method": {"known_error": "This sort of defect wasn't checked systematically, but donors' levels deeper than 0.1 eV were 0.4 eV from measured ones on average, and anion vacancies' 0.6 eV; formation energies were 0.5 eV off for Schottky and Frenkel pairs, nearly all in halides, and a like calculation of neutral oxygen vacancies was 0.8 eV off."}}, "run_times": {"this_property": ["Our DFT code, r²SCAN single point (12 atoms, 96 k-points): 4 s on 4 vCPUs (Intel Xeon 6975P-C).", "Our DFT code, HSE06 single point with band energies (12 atoms, 48 k-points, bands at 6 k-points): 32 s on 16 vCPUs (AMD EPYC).", "Our DFT code, r²SCAN single point with band energies (12 atoms, 216 k-points, bands at 4 k-points): 13 s on 4 vCPUs (Intel Xeon).", "Our DFT code, r²SCAN DFPT Γ-point phonons, permittivity and Born charges with their ground state (12 atoms, 96 k-points, further k-points of its own for the field's response): 46 s on 4 vCPUs (Intel Xeon 6975P-C).", "pydefect, finite-size charge corrections, 36 runs: 2 to 3 s each on 4 vCPUs, summing to 83 s.", "Its runs, timed or not, include those on the perfect crystal, and any on an element, but not those behind its hull of competing phases."]}}